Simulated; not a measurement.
{"material": "PdSn₃ on ZnO(0001)", "family": "contacts to zinc oxide and gallium oxide", "design": {"semiconductor": "ZnO", "face": "(0001)", "contact": "PdSn3"}, "name": "PdSn₃ on ZnO(0001)", "semiconductor": "ZnO", "semiconductor_face": "(0001)", "contact": "PdSn3", "contact_structure": "relaxed from COD 1536193", "contact_space_group": "Cmce", "spin": "none, so any magnetic order is left out", "terminating_element": null, "segregated_element": null, "method": "Periodic cells of alternating semiconductor and contact, each with two interfaces and its own orientation of the contact, which takes the strain. The learned potential PET-MAD chose each cell's endings and arrangement. Our DFT code then relaxed all but the semiconductor's middle in r²SCAN (PAW, 480 eV). A barrier joins r²SCAN's Fermi level to the bulk's HSE06 band edges through the electrostatic potential in that middle, with spin–orbit coupling in the valence edge. It is the named face's, and the interface energy is the mean of that face's and the opposite one's. The interface energy is against the bulk semiconductor and the strained contact, whose strain energy is the learned potential's, at the chemical potentials given, which are in the middle of any range that is left free, and against the pure element for any added atoms. That with no reservoir has each cell at the potentials that favour it least, of those that the two crystals allow. A relaxation has settled once its forces are under 0.12 eV/Å and the next step promises under 0.03 eV, or once they are under 0.35 eV/Å and two steps have gained under 0.03 eV.", "check_against_measurements": {"summary": "This method failed its comparison with measurements on such contacts. Against published electron barriers of 28 contacts on ZnO and β-Ga₂O₃, it was 0.57 eV off (root mean square), and 0.28 eV too low on average. The difference between two contacts was 0.75 eV off, which is worse than the 0.25 eV of predicting none, as it makes barriers vary with the metal far more than measured ones do. Compounds and interface energies are unchecked. That comparison came before the search was made to favour stoichiometric faces, and a rerun of most of its cases was still worse than predicting none. The calculated gaps of ZnO and β-Ga₂O₃ are only 2.50 and 4.19 eV, against a measured 3.35 (as quoted in Allen's thesis, University of Canterbury, 2008) and 4.88 (as quoted by Mock et al., Physical Review B 96, 245205, 2017), so hole barriers are probably too low. So these values are this method's, and aren't known to be a real contact's.", "properties": {}}, "notes": ["with one cell, the barrier is that of the arrangement found, and another search could give a different one", "on this polar face the barrier is rough, as the potential's slope in the semiconductor's middle is followed in a straight line to the face", "every interface is clean and at 0 K; the search lets the outer 3 to 4 Å of each crystal mix, which for a reactive metal can take up most or all of the contact, as that may be only 11 Å thick", "the search is short and can miss the lowest arrangement, and the barriers have no image lowering or band bending", "the k-mesh is shifted to leave out the zone's centre, so states at a band's very edge aren't sampled; a negative barrier means that the Fermi level lies in the band, and its size is rough", "VASP supplied the band edges' small steps from the k-mesh to the true extrema, and the spin–orbit shift", "in choosing the cells, any more or less O than a stoichiometric face has was priced at whichever end of the semiconductor's range of chemical potentials favours it least", "the search could add or remove outer atoms, so the element that meets the contact needn't be the one that usually ends this face"], "caution": "Some of these results are doubtful; see the notes after them.", "electron_barrier_eV": -0.27, "hole_barrier_eV": 2.77, "hse06_band_gap_eV": 2.5, "interface_energy_J_per_m2": 1.0, "interface_energy_with_no_reservoir_J_per_m2": 1.07, "values_are": "means over the cells", "cells_without_a_result": 0, "barrier_standard_error_eV": 0.27, "barrier_standard_error_is": "from the 0.27 eV by which such a contact's cells usually scatter", "chemical_potentials_against_the_elements_eV": {"Zn": -1.64, "O": -1.64, "Pd": -0.6, "Sn": -0.2}, "cells": [{"contact_face": "(201)", "contact_strains_percent": [3.3, -0.1], "area_angstrom2": 72.7, "formula": "O72Pd13Sn36Zn72", "electron_barrier_eV": -0.27, "hole_barrier_eV": 2.77, "interface_energy_J_per_m2": 1.0, "rough_electron_barrier_at_the_opposite_face_eV": 0.5, "k_mesh": [4, 2, 1], "largest_force_eV_per_angstrom": 0.09, "relaxation_settled": true, "thickest_mixed_layer_angstrom": 0.0, "contact_atoms": 49, "contact_atoms_over_3.6_angstrom_from_the_semiconductors": 34, "structure_from_the_learned_potential": {"lattice_angstrom": [[-6.478, 0.0, 0.0], [3.239, -11.219, 0.0], [1.725, 3.611, 39.608]], "species": ["Sn", "Sn", "Pd", "Sn", "Pd", "Pd", "Sn", "Sn", "Sn", "Sn", "O", "O", "O", "O", "O", "O", "O", "O", "Zn", "Zn", "Zn", "Zn", "Zn", "Zn", "Zn", "Zn", "O", "O", "O", "O", "O", "O", "O", "O", "Zn", "Zn", "Zn", "Zn", "Zn", "Zn", "Zn", "Zn", "O", "O", "O", "O", "O", "O", "O", "O", "Zn", "Zn", "Zn", "Zn", "Zn", "Zn", "Zn", "Zn", "O", "O", "O", "O", "O", "O", "O", "O", "Zn", "Zn", "Zn", "Zn", "Zn", "Zn", "Zn", "Zn", "O", "O", "O", "O", "O", "O", "O", "O", "Zn", "Zn", "Zn", "Zn", "Zn", "Zn", "Zn", "Zn", "O", "O", "O", "O", "O", "O", "O", "O", "Zn", "Zn", "Zn", "Zn", "Zn", "Zn", "Zn", "Zn", "O", "O", "O", "O", "O", "O", "O", "O", "Zn", "Zn", "Zn", "Zn", "Zn", "Zn", "Zn", "Zn", "Zn", "O", "O", "O", "O", "O", "O", "Zn", "Zn", "O", "Zn", "Zn", "Zn", "O", "Zn", "Zn", "Zn", "O", "O", "O", "Zn", "O", "O", "O", "Zn", "O", "Zn", "Zn", "O", "Zn", "Zn", "Zn", "Sn", "Pd", "Sn", "Sn", "Sn", "Pd", "Sn", "Sn", "Sn", "Sn", "Pd", "Sn", "Sn", "Pd", "Sn", "Sn", "Sn", "Sn", "Pd", "Sn", "Sn", "Pd", "Sn", "Sn", "Sn", "Sn", "Pd", "Sn", "Sn", "Pd", "Sn", "Sn", "Sn", "Sn", "Pd", "Sn", "Sn", "Pd", "Sn"], "cartesian_positions_angstrom": [[0.176, -2.622, -15.198], [-2.716, -9.348, -14.423], [-1.352, -7.082, -13.836], [0.916, -8.55, -13.079], [-1.634, -2.743, -13.137], [-4.711, -2.749, -12.988], [0.203, -5.128, -12.91], [-3.198, -0.358, -12.87], [-3.118, -5.116, -12.828], [0.032, -0.538, -12.805], [0.037, -5.551, -10.799], [-3.22, -0.047, -10.733], [-3.225, -5.573, -10.727], [1.532, -8.422, -10.934], [-1.629, -8.419, -10.759], [-0.0, -0.03, -10.75], [-1.598, -2.814, -10.708], [-4.834, -2.792, -10.668], [-0.078, -9.352, -10.136], [-3.254, -9.29, -10.252], [-1.581, -6.592, -10.192], [1.627, -6.578, -10.169], [0.016, -3.681, -10.069], [-3.213, -3.675, -10.046], [-1.615, -0.994, -10.039], [-4.844, -0.962, -10.031], [-1.606, -6.537, -8.2], [1.625, -6.556, -8.207], [-0.0, -9.357, -8.171], [-3.265, -9.344, -8.242], [0.011, -3.743, -8.103], [-1.616, -0.933, -8.096], [-4.86, -0.919, -8.09], [-3.232, -3.737, -8.087], [-1.643, -8.414, -7.57], [1.617, -8.421, -7.532], [-3.228, -5.631, -7.531], [0.007, -5.63, -7.522], [-3.243, -11.172, -7.501], [-4.855, -2.804, -7.469], [-1.606, -2.813, -7.464], [0.006, -11.2, -7.475], [-1.626, -8.413, -5.583], [-3.238, -5.619, -5.555], [-4.857, -2.803, -5.508], [1.617, -8.412, -5.561], [0.002, -5.62, -5.55], [-1.616, -2.804, -5.505], [0.0, -11.21, -5.516], [-0.001, 0.015, -5.536], [-3.239, -9.336, -4.903], [1.622, -6.548, -4.904], [0.003, -3.754, -4.897], [-0.009, -9.333, -4.906], [-1.62, -6.553, -4.909], [-3.238, -3.753, -4.9], [-4.863, -0.929, -4.897], [-1.616, -0.929, -4.896], [-3.239, -9.35, -2.929], [1.619, -6.545, -2.929], [0.0, -3.74, -2.929], [0.0, -9.35, -2.929], [-1.619, -6.545, -2.929], [-3.239, -3.74, -2.929], [-4.858, -0.935, -2.929], [-1.619, -0.935, -2.929], [-1.619, -8.415, -2.296], [-3.239, -5.61, -2.296], [-4.858, -2.805, -2.296], [1.619, -8.415, -2.296], [0.0, -5.61, -2.296], [-1.619, -2.805, -2.296], [0.0, -11.219, -2.296], [0.0, 0.0, -2.296], [-1.619, -8.415, -0.316], [-3.239, -5.61, -0.316], [-4.858, -2.805, -0.316], [1.619, -8.415, -0.316], [0.0, -5.61, -0.316], [-1.619, -2.805, -0.316], [0.0, -11.219, -0.316], [0.0, 0.0, -0.316], [-3.239, -9.35, 0.316], [1.619, -6.545, 0.316], [0.0, -3.74, 0.316], [0.0, -9.35, 0.316], [-1.619, -6.545, 0.316], [-3.239, -3.74, 0.316], [-4.858, -0.935, 0.316], [-1.619, -0.935, 0.316], [-3.239, -9.35, 2.296], [1.619, -6.545, 2.296], [0.0, -3.74, 2.296], [0.0, -9.35, 2.296], [-1.619, -6.545, 2.296], [-3.239, -3.74, 2.296], [-4.858, -0.935, 2.296], [-1.619, -0.935, 2.296], [-1.619, -8.415, 2.929], [-3.239, -5.61, 2.929], [-4.858, -2.805, 2.929], [1.619, -8.415, 2.929], [0.0, -5.61, 2.929], [-1.619, -2.805, 2.929], [0.0, -11.219, 2.929], [0.0, 0.0, 2.929], [-1.622, -8.424, 4.924], [-3.241, -5.625, 4.926], [-4.858, -2.8, 4.91], [1.622, -8.417, 4.929], [0.004, -5.618, 4.915], [-1.62, -2.795, 4.918], [0.0, -11.21, 4.909], [-0.009, 0.017, 4.926], [-3.239, -9.34, 5.556], [1.612, -6.554, 5.538], [0.0, -3.746, 5.491], [0.0, -9.351, 5.529], [-1.611, -6.557, 5.516], [-3.24, -3.745, 5.492], [-4.858, -0.925, 5.491], [-1.629, -0.923, 5.522], [-3.222, -5.631, 8.046], [0.005, -3.749, 7.481], [-4.856, -0.92, 7.478], [0.003, -9.356, 7.529], [-1.646, -0.914, 7.526], [-3.234, -9.323, 7.581], [-3.241, -3.758, 7.486], [-1.615, -2.81, 8.033], [-4.86, -2.791, 8.05], [1.602, -6.557, 7.553], [-6.472, -0.014, 8.071], [-0.011, -5.586, 8.136], [1.589, -8.425, 8.152], [-1.592, -6.562, 7.516], [-1.58, -8.409, 8.161], [-0.037, -11.21, 8.168], [-3.222, -3.758, 10.586], [-4.84, -2.774, 10.02], [-1.615, -2.819, 10.029], [-6.483, -0.005, 10.084], [1.619, -6.521, 10.605], [-0.016, -5.575, 10.162], [-0.072, -11.204, 10.165], [1.59, -8.42, 10.211], [-1.611, -6.54, 10.813], [-1.563, -8.421, 10.188], [-1.652, -0.957, 10.584], [-3.221, -9.35, 10.504], [-3.198, -5.671, 10.05], [0.02, -3.657, 10.808], [-4.908, -0.985, 10.875], [-0.002, -9.385, 11.059], [-4.496, -4.426, 12.874], [-6.155, -2.23, 13.145], [-1.73, -0.364, 13.191], [-1.536, -4.214, 13.294], [-1.75, -10.989, 13.528], [0.266, -9.188, 13.745], [-1.747, -7.312, 13.554], [1.447, -6.819, 14.431], [-4.155, -2.61, 15.114], [-3.893, -9.72, 15.403], [-2.932, -0.272, 15.639], [-0.862, -2.223, 15.742], [-0.734, -5.379, 16.154], [-2.857, -7.196, 16.156], [-0.714, -8.986, 16.381], [-3.974, -4.807, 17.175], [-5.058, -0.668, 17.459], [1.362, -7.711, 18.115], [-2.951, -9.454, 18.131], [-1.838, -0.133, 18.237], [-1.817, -3.249, 18.838], [0.314, -5.179, 18.889], [-1.879, -6.935, 18.903], [-5.121, -2.708, 19.647], [-0.818, -9.871, 19.931], [-3.979, -5.684, 20.63], [0.327, -7.476, 20.822], [-4.02, -9.32, 20.812], [-0.931, -1.14, 21.427], [-2.938, -3.148, 21.387], [-0.706, -4.873, 21.534], [-4.228, -0.815, 22.02], [-1.754, -7.872, 22.63], [-5.094, -3.682, 23.324], [-2.908, -5.449, 23.184], [1.428, -7.246, 23.431], [1.732, -10.231, 24.253], [-6.252, -1.155, 23.902], [-1.999, -2.895, 24.117]]}, "structure_relaxed_in_r2scan": {"lattice_angstrom": [[-6.478, 0.0, 0.0], [3.239, -11.219, 0.0], [1.73, 3.689, 39.601]], "species": ["Sn", "Sn", "Pd", "Sn", "Pd", "Pd", "Sn", "Sn", "Sn", "Sn", "O", "O", "O", "O", "O", "O", "O", "O", "Zn", "Zn", "Zn", "Zn", "Zn", "Zn", "Zn", "Zn", "O", "O", "O", "O", "O", "O", "O", "O", "Zn", "Zn", "Zn", "Zn", "Zn", "Zn", "Zn", "Zn", "O", "O", "O", "O", "O", "O", "O", "O", "Zn", "Zn", "Zn", "Zn", "Zn", "Zn", "Zn", "Zn", "O", "O", "O", "O", "O", "O", "O", "O", "Zn", "Zn", "Zn", "Zn", "Zn", "Zn", "Zn", "Zn", "O", "O", "O", "O", "O", "O", "O", "O", "Zn", "Zn", "Zn", "Zn", "Zn", "Zn", "Zn", "Zn", "O", "O", "O", "O", "O", "O", "O", "O", "Zn", "Zn", "Zn", "Zn", "Zn", "Zn", "Zn", "Zn", "O", "O", "O", "O", "O", "O", "O", "O", "Zn", "Zn", "Zn", "Zn", "Zn", "Zn", "Zn", "Zn", "Zn", "O", "O", "O", "O", "O", "O", "Zn", "Zn", "O", "Zn", "Zn", "Zn", "O", "Zn", "Zn", "Zn", "O", "O", "O", "Zn", "O", "O", "O", "Zn", "O", "Zn", "Zn", "O", "Zn", "Zn", "Zn", "Sn", "Pd", "Sn", "Sn", "Sn", "Pd", "Sn", "Sn", "Sn", "Sn", "Pd", "Sn", "Sn", "Pd", "Sn", "Sn", "Sn", "Sn", "Pd", "Sn", "Sn", "Pd", "Sn", "Sn", "Sn", "Sn", "Pd", "Sn", "Sn", "Pd", "Sn", "Sn", "Sn", "Sn", "Pd", "Sn", "Sn", "Pd", "Sn"], "cartesian_positions_angstrom": [[0.176, -2.626, -15.172], [-2.654, -9.364, -14.404], [-1.342, -7.084, -13.833], [0.907, -8.576, -13.07], [-1.638, -2.712, -13.104], [-4.73, -2.728, -12.956], [0.215, -5.116, -12.974], [-3.183, -0.345, -12.858], [-3.111, -5.103, -12.833], [0.018, -0.494, -12.822], [0.037, -5.534, -10.826], [-3.227, -0.057, -10.704], [-3.227, -5.56, -10.72], [1.527, -8.426, -10.907], [-1.629, -8.424, -10.688], [-0.0, -0.04, -10.744], [-1.596, -2.815, -10.669], [-4.836, -2.794, -10.635], [-0.069, -9.365, -10.124], [-3.265, -9.296, -10.26], [-1.576, -6.574, -10.225], [1.62, -6.564, -10.192], [0.017, -3.693, -10.065], [-3.214, -3.677, -10.037], [-1.614, -0.992, -10.029], [-4.852, -0.962, -10.022], [-1.605, -6.532, -8.198], [1.622, -6.557, -8.209], [0.0, -9.361, -8.144], [-3.272, -9.348, -8.225], [0.011, -3.746, -8.082], [-1.616, -0.933, -8.073], [-4.863, -0.919, -8.067], [-3.233, -3.736, -8.062], [-1.647, -8.409, -7.599], [1.616, -8.416, -7.541], [-3.23, -5.635, -7.548], [0.006, -5.633, -7.531], [-3.245, -11.172, -7.501], [-4.856, -2.805, -7.474], [-1.605, -2.815, -7.471], [0.004, -11.204, -7.476], [-1.627, -8.413, -5.584], [-3.238, -5.622, -5.552], [-4.857, -2.804, -5.496], [1.617, -8.412, -5.553], [0.003, -5.622, -5.541], [-1.615, -2.805, -5.495], [0.0, -11.21, -5.503], [-0.001, 0.016, -5.521], [-3.237, -9.332, -4.915], [1.623, -6.547, -4.915], [0.003, -3.755, -4.909], [-0.011, -9.33, -4.92], [-1.62, -6.554, -4.923], [-3.237, -3.755, -4.913], [-4.863, -0.929, -4.907], [-1.616, -0.929, -4.906], [-3.239, -9.35, -2.929], [1.619, -6.545, -2.929], [0.0, -3.74, -2.929], [0.0, -9.35, -2.929], [-1.619, -6.545, -2.929], [-3.239, -3.74, -2.929], [-4.858, -0.935, -2.929], [-1.619, -0.935, -2.929], [-1.619, -8.415, -2.296], [-3.239, -5.61, -2.296], [-4.858, -2.805, -2.296], [1.619, -8.415, -2.296], [0.0, -5.61, -2.296], [-1.619, -2.805, -2.296], [0.0, -11.219, -2.296], [0.0, 0.0, -2.296], [-1.619, -8.415, -0.316], [-3.239, -5.61, -0.316], [-4.858, -2.805, -0.316], [1.619, -8.415, -0.316], [0.0, -5.61, -0.316], [-1.619, -2.805, -0.316], [0.0, -11.219, -0.316], [0.0, 0.0, -0.316], [-3.239, -9.35, 0.316], [1.619, -6.545, 0.316], [0.0, -3.74, 0.316], [0.0, -9.35, 0.316], [-1.619, -6.545, 0.316], [-3.239, -3.74, 0.316], [-4.858, -0.935, 0.316], [-1.619, -0.935, 0.316], [-3.239, -9.35, 2.296], [1.619, -6.545, 2.296], [0.0, -3.74, 2.296], [0.0, -9.35, 2.296], [-1.619, -6.545, 2.296], [-3.239, -3.74, 2.296], [-4.858, -0.935, 2.296], [-1.619, -0.935, 2.296], [-1.619, -8.415, 2.929], [-3.239, -5.61, 2.929], [-4.858, -2.805, 2.929], [1.619, -8.415, 2.929], [0.0, -5.61, 2.929], [-1.619, -2.805, 2.929], [0.0, -11.219, 2.929], [0.0, 0.0, 2.929], [-1.623, -8.428, 4.912], [-3.241, -5.626, 4.91], [-4.858, -2.8, 4.897], [1.622, -8.42, 4.914], [0.003, -5.619, 4.9], [-1.619, -2.796, 4.905], [-0.001, -11.21, 4.899], [-0.011, 0.018, 4.914], [-3.241, -9.337, 5.576], [1.612, -6.555, 5.546], [0.002, -3.747, 5.502], [0.002, -9.348, 5.544], [-1.611, -6.558, 5.525], [-3.24, -3.746, 5.5], [-4.86, -0.923, 5.502], [-1.63, -0.921, 5.532], [-3.226, -5.639, 8.07], [0.007, -3.751, 7.472], [-4.865, -0.922, 7.468], [0.005, -9.352, 7.522], [-1.651, -0.916, 7.512], [-3.241, -9.322, 7.577], [-3.241, -3.762, 7.472], [-1.616, -2.813, 8.05], [-4.856, -2.794, 8.079], [1.597, -6.562, 7.53], [-6.477, -0.016, 8.103], [-0.011, -5.593, 8.16], [1.584, -8.415, 8.202], [-1.593, -6.569, 7.5], [-1.581, -8.411, 8.193], [-0.044, -11.21, 8.186], [-3.2, -3.77, 10.632], [-4.822, -2.782, 10.03], [-1.606, -2.819, 10.019], [-6.498, -0.01, 10.089], [1.62, -6.49, 10.722], [-0.028, -5.589, 10.146], [-0.088, -11.206, 10.151], [1.587, -8.4, 10.234], [-1.617, -6.556, 10.835], [-1.566, -8.442, 10.195], [-1.673, -0.962, 10.62], [-3.233, -9.354, 10.547], [-3.194, -5.687, 10.034], [0.029, -3.665, 10.826], [-4.916, -0.994, 10.908], [0.005, -9.401, 11.089], [-4.525, -4.504, 12.868], [-6.129, -2.267, 13.14], [-1.779, -0.434, 13.201], [-1.538, -4.26, 13.237], [-1.737, -11.031, 13.508], [0.278, -9.214, 13.748], [-1.755, -7.334, 13.578], [1.438, -6.855, 14.486], [-4.177, -2.69, 15.136], [-3.859, -9.767, 15.344], [-2.974, -0.306, 15.632], [-0.886, -2.26, 15.719], [-0.755, -5.383, 16.201], [-2.839, -7.247, 16.176], [-0.681, -9.008, 16.398], [-3.953, -4.835, 17.209], [-5.116, -0.696, 17.385], [1.355, -7.723, 18.101], [-2.953, -9.441, 18.134], [-1.869, -0.097, 18.205], [-1.783, -3.202, 18.859], [0.323, -5.146, 18.939], [-1.863, -6.91, 18.941], [-5.097, -2.655, 19.656], [-0.828, -9.871, 19.948], [-3.945, -5.646, 20.648], [0.352, -7.474, 20.803], [-3.999, -9.326, 20.782], [-0.911, -1.123, 21.428], [-2.927, -3.086, 21.41], [-0.682, -4.831, 21.569], [-4.202, -0.753, 22.068], [-1.759, -7.859, 22.581], [-5.078, -3.638, 23.328], [-2.888, -5.404, 23.218], [1.372, -7.184, 23.416], [1.749, -10.172, 24.244], [-6.249, -1.104, 23.896], [-2.002, -2.835, 24.175]]}}], "notes_on_the_results": {"notes": ["at electron barriers under 0.37 eV the Fermi level is inside r²SCAN's own conduction band, whose electrons may hold the barrier up", "the search could add or remove atoms at the chemical potentials given, as if from a reservoir, and the interface energy includes what that gained; had the two crystals been their only source, with pure elements left over, the same cells would give 1.07 J/m², or less if those elements reacted in turn"]}, "run_times": ["structure search with the learned potential PET-MAD (193 atoms): 780 s on 16 vCPUs (AMD EPYC).", "r²SCAN relaxation in our DFT code (193 atoms): 230 s on 16 vCPUs (Intel Xeon).", "r²SCAN single point in our DFT code (193 atoms): 1,038 s on 16 vCPUs (Intel Xeon)."]}